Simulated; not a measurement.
{"formula": "TiNi3", "space_group": "P6_3/mmc", "property": "a structure, formation energy and energy above competing phases from up to four learned potentials", "method": {"name": "a look by learned potentials, starting from the crystal as relaxed in r²SCAN", "program": "UPET 0.3.1; MACE 0.3.16; ASE 3.30", "run_in": "the learned potential PET-OMATPES", "as_run": ["Learned potentials relaxed the crystal again, with its symmetry kept, so the structure and all values here come from their relaxations and not from DFT's. They give no moments and no gap. This is PET-OMATPES's structure."], "in_general": "Up to four learned potentials, and not DFT, relax the crystal, its elements and its likeliest competing phases: PET-MAD 1.6 and PET-OMATPES, which learned r²SCAN, and PET-OMat and MACE-MPA-0, which learned PBE. The first that suits it gives the values. None has dispersion or tells magnetic orders apart. For nine in ten dense, nonmagnetic crystals, volume was within 1% of r²SCAN's, and energy above competing phases within 25 meV per atom. ASE relaxes each structure, and our own scripts compare their energies. A gas is taken as a solid, with a fixed correction to r²SCAN's gas in the potentials that learned that functional."}, "notes": ["potential | learned from | space group | volume (Å³ per atom) | formation energy (eV per atom) | height above the lowest mixture (meV per atom) | height above the formula's lowest other listed structure (meV per atom)", "Fixed settings of the potentials' relaxations of a crystal and its competing phases, unless a run says otherwise: BFGS moves the atoms and the cell together, in steps of up to 0.15 Å, until the forces are under 0.003 eV/Å or ten energies in a row lie within 0.04 meV per atom. It stops after 300 steps, or fewer in a cell of over 20 atoms, and has then settled only if its energy moved by under 2 meV per atom in the last fifth of those steps."], "structure": {"cell": {"a": 5.053, "c": 8.237}, "sites": [["Ti", "2a", 0, 0, 0], ["Ti", "2c", "1/3", "2/3", 0.25], ["Ni", "6g", 0.5, 0, 0], ["Ni", "6h", 0.8278, 0.6556, 0.25]], "relaxed_in": "r²SCAN", "starting_structure": "a measured one from the Crystallography Open Database"}, "values": {"volume_in_a_learned_potential_at_its_own_relaxed_structure_in_Å³_per_atom": 11.39, "formation_energy_in_a_learned_potential_at_its_own_relaxed_structures_in_eV_per_atom": -0.464, "energy_above_competing_phases_in_a_learned_potential_at_its_own_relaxed_structures_in_meV_per_atom": -89}, "notes_on_the_results": {"notes": ["Learned potentials relaxed the crystal again, with its symmetry kept, so the structure and all values here come from their relaxations and not from DFT's. They give no moments and no gap. This is PET-OMATPES's structure.", "Relaxed TiNi₃: space group P6_3/mmc, 16 atoms in the primitive cell, 11.39 Å³ per atom, 8.17 g/cm³", "{\"group\": \"P6_3/mmc\", \"cell\": {\"a\": 5.053, \"c\": 8.239}, \"sites\": [[\"Ti\", \"2a\", 0, 0, 0], [\"Ti\", \"2c\", \"1/3\", \"2/3\", 0.25], [\"Ni\", \"6g\", 0.5, 0, 0], [\"Ni\", \"6h\", 0.8277, 0.6554, 0.25]]}", "Neighbours: Ti1 has 12 Ni (6 at 2.53 and 6 at 2.55 Å) [cuboctahedron]. Ti2 has 12 Ni (6 at 2.52 and 6 at 2.53 Å) [anticuboctahedron]. Ni1 has 8 Ni (4 at 2.51 and 4 at 2.53 Å) and 4 Ti (2 at 2.52 and 2 at 2.53 Å) [cuboctahedron]. Ni2 has 8 Ni (2 at 2.44, 4 at 2.51 and 2 at 2.61 Å) and 4 Ti (2 at 2.53 and 2 at 2.55 Å) [anticuboctahedron]. The shortest Ti–Ti distance is 3.57 Å.", "PET-OMATPES | r²SCAN | P6_3/mmc | 11.39 | −0.464 | −89 | −1", "PET-OMat | PBE | P6_3/mmc | 11.66 | −0.476 | −71 | 0", "MACE-MPA-0 | PBE | P6_3/mmc | 11.79 | −0.468 | −70 | −1", "Each potential's energies are on its own scale. It relaxed the elements too, and the listed phases that were likeliest to compete: 5 compounds of other formulas and 3 other structures of this formula. In PET-OMATPES the energy above these competing phases is −89 meV per atom, which is the height above the mixture. The crystal lies within 5 meV per atom of the lowest other listed structure in that potential, which counts as a tie.", "PET-MAD is left out, since it learned from calculations without spin. Given the above, the following numbers count as no result, and can be far off. PET-MAD gave a volume of 11.39 Å³ per atom, a formation energy of −0.558 eV per atom, a height of −79 meV per atom above the lowest mixture and a height of 1 meV per atom above the formula's lowest other listed structure.", "In each potential, the lowest mixture is 71% Ti₈Ni₂₁ (structure by analogy, space group P-1) and 29% Ti₃Ni₁₃ (from Alexandria, space group P-6m2), by atoms. In each potential, the formula's lowest other listed structure is TiNi₃ (space group P6_3/mmc).", "Relaxing the crystal took 8 steps in PET-OMATPES (from PET-OMat's result), 9 steps in PET-OMat and 7 steps in MACE-MPA-0."]}, "run_times": {"this_calculation": ["The learned potentials MACE-MPA-0, PET-MAD, PET-OMat and PET-OMATPES, relaxation in each, 13 runs: from 23 s (16 atoms) to 52 s (29 atoms) on 4 vCPUs, summing to 7.2 min."]}}